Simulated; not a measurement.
{"formula": "Sm2GeB2O8", "space_group": "Pbcn", "property": "infrared spectrum", "method": {"name": "r²SCAN, from the harmonic vibrations at Γ and the Born charges", "program": "our DFT code", "known_error": "In our tests of r²SCAN on 200 measured infrared and Raman lines of 41 crystals, half of the frequencies were within 1.6% and nine in ten within 7%, soft ones worst, but no intensity was compared with a measurement; none of those tests used our PAW files with 4f in the core."}, "notes": ["By symmetry, the optical modes are 19Ag + 20B1g + 19B2g + 20B3g, seen in Raman spectra alone; 19B1u + 18B2u + 19B3u, seen in infrared spectra alone; and 19Au, seen in neither.", "Only a few kinds of bond are examined in naming a mode's motion, so it may also stretch others.", "The lines are at their harmonic, transverse frequencies. Stability away from Γ wasn't calculated. Intensities are areas, averaged over directions and for a mole of the formula as it's written. A relative one has the largest as 100, and is null where symmetry forbids the line. Brackets give the direction of the field that is absorbed. Only the main shares of the kinetic energy are given.", "The remaining notes are on the crystal's structure and ground state.", "Sm is calculated as trivalent, with its 4f electrons held in the core, so their moment and levels are left out. Its PAW file is pslibrary's, regenerated with an added f projector that was set by agreement with VASP.", "Sm's empty 4f level may really lie below the conduction band, and narrow the gap.", "The gap in r²SCAN is usually too narrow, unless a real 4f level lies inside it."], "caution": "Some of these results are doubtful; see the notes after them.", "values": {"infrared_active_lines": 56, "strongest_line_cm-1": 812, "its_intensity_km_per_mol": 1854, "total_intensity_km_per_mol": 10667, "highest_polar_longitudinal_frequency_cm-1": 1149, "lines": [{"frequency_cm-1": 67, "symmetry": "B3u (∥ a)", "relative_intensity": 0, "raman_active": false, "kinetic_energy": "Sm 66%, O 17%, Ge 16%"}, {"frequency_cm-1": 73, "symmetry": "Ag", "relative_intensity": null, "raman_active": true, "kinetic_energy": "Sm 77%, O 17%"}, {"frequency_cm-1": 76, "symmetry": "B3g", "relative_intensity": null, "raman_active": true, "kinetic_energy": "Sm 83%"}, {"frequency_cm-1": 77, "symmetry": "B1g", "relative_intensity": null, "raman_active": true, "kinetic_energy": "Sm 73%, O 15%"}, {"frequency_cm-1": 85, "symmetry": "Au", "relative_intensity": null, "raman_active": false, "kinetic_energy": "Sm 93%"}, {"frequency_cm-1": 97, "symmetry": "B2g", "relative_intensity": null, "raman_active": true, "kinetic_energy": "Sm 88%"}, {"frequency_cm-1": 98, "symmetry": "B1u (∥ c)", "relative_intensity": 0, "raman_active": false, "kinetic_energy": "Sm 89%"}, {"frequency_cm-1": 99, "symmetry": "B1g", "relative_intensity": null, "raman_active": true, "kinetic_energy": "Sm 59%, Ge 21%, O 18%"}, {"frequency_cm-1": 103, "symmetry": "Au", "relative_intensity": null, "raman_active": false, "kinetic_energy": "Sm 72%, Ge 17%"}, {"frequency_cm-1": 105, "symmetry": "Ag", "relative_intensity": null, "raman_active": true, "kinetic_energy": "Sm 92%"}, {"frequency_cm-1": 109, "symmetry": "Au", "relative_intensity": null, "raman_active": false, "kinetic_energy": "Sm 80%"}, {"frequency_cm-1": 112, "symmetry": "B2u (∥ b)", "relative_intensity": 2, "raman_active": false, "kinetic_energy": "Sm 77%, O 19%"}, {"frequency_cm-1": 117, "symmetry": "B3u (∥ a)", "relative_intensity": 0, "raman_active": false, "kinetic_energy": "Sm 85%"}, {"frequency_cm-1": 123, "symmetry": "B3g", "relative_intensity": null, "raman_active": true, "kinetic_energy": "Sm 72%, Ge 19%"}, {"frequency_cm-1": 125, "symmetry": "B2g", "relative_intensity": null, "raman_active": true, "kinetic_energy": "Sm 97%"}, {"frequency_cm-1": 126, "symmetry": "B1g", "relative_intensity": null, "raman_active": true, "kinetic_energy": "Sm 90%"}, {"frequency_cm-1": 126, "symmetry": "B1u (∥ c)", "relative_intensity": 9, "raman_active": false, "kinetic_energy": "Sm 54%, O 41%"}, {"frequency_cm-1": 137, "symmetry": "Ag", "relative_intensity": null, "raman_active": true, "kinetic_energy": "O 46%, Sm 28%, Ge 21%"}, {"frequency_cm-1": 145, "symmetry": "B3g", "relative_intensity": null, "raman_active": true, "kinetic_energy": "Sm 45%, Ge 32%, O 23%"}, {"frequency_cm-1": 152, "symmetry": "B2g", "relative_intensity": null, "raman_active": true, "kinetic_energy": "Sm 84%"}, {"frequency_cm-1": 153, "symmetry": "Ag", "relative_intensity": null, "raman_active": true, "kinetic_energy": "O 68%"}, {"frequency_cm-1": 154, "symmetry": "B1g", "relative_intensity": null, "raman_active": true, "kinetic_energy": "O 40%, Ge 27%, Sm 25%"}, {"frequency_cm-1": 165, "symmetry": "B1u (∥ c)", "relative_intensity": 4, "raman_active": false, "kinetic_energy": "O 57%, Ge 20%, Sm 20%"}, {"frequency_cm-1": 166, "symmetry": "B3g", "relative_intensity": null, "raman_active": true, "kinetic_energy": "O 75%"}, {"frequency_cm-1": 166, "symmetry": "B3u (∥ a)", "relative_intensity": 4, "raman_active": false, "kinetic_energy": "Sm 44%, O 43%"}, {"frequency_cm-1": 174, "symmetry": "B2u (∥ b)", "relative_intensity": 7, "raman_active": false, "kinetic_energy": "Sm 70%, O 19%"}, {"frequency_cm-1": 175, "symmetry": "B1u (∥ c)", "relative_intensity": 8, "raman_active": false, "kinetic_energy": "O 60%, Sm 31%"}, {"frequency_cm-1": 175, "symmetry": "B3u (∥ a)", "relative_intensity": 3, "raman_active": false, "kinetic_energy": "O 61%, Sm 19%, Ge 17%"}, {"frequency_cm-1": 184, "symmetry": "B1u (∥ c)", "relative_intensity": 3, "raman_active": false, "kinetic_energy": "O 59%"}, {"frequency_cm-1": 185, "symmetry": "B1g", "relative_intensity": null, "raman_active": true, "kinetic_energy": "O 51%, Sm 31%, Ge 16%"}, {"frequency_cm-1": 186, "symmetry": "Au", "relative_intensity": null, "raman_active": false, "kinetic_energy": "O 37%, Sm 32%, Ge 30%"}, {"frequency_cm-1": 187, "symmetry": "B2u (∥ b)", "relative_intensity": 7, "raman_active": false, "kinetic_energy": "Sm 71%, O 25%"}, {"frequency_cm-1": 193, "symmetry": "B3g", "relative_intensity": null, "raman_active": true, "kinetic_energy": "O 51%, Sm 45%"}, {"frequency_cm-1": 194, "symmetry": "B2g", "relative_intensity": null, "raman_active": true, "kinetic_energy": "Ge 49%, O 38%"}, {"frequency_cm-1": 200, "symmetry": "B2u (∥ b)", "relative_intensity": 0, "raman_active": false, "kinetic_energy": "O 72%"}, {"frequency_cm-1": 216, "symmetry": "Ag", "relative_intensity": null, "raman_active": true, "kinetic_energy": "Sm 74%, O 22%"}, {"frequency_cm-1": 219, "symmetry": "B3u (∥ a)", "relative_intensity": 0, "raman_active": false, "kinetic_energy": "O 59%, Ge 26%"}, {"frequency_cm-1": 223, "symmetry": "B3g", "relative_intensity": null, "raman_active": true, "kinetic_energy": "Ge 42%, O 36%, Sm 17%"}, {"frequency_cm-1": 226, "symmetry": "B2g", "relative_intensity": null, "raman_active": true, "kinetic_energy": "O 84%"}, {"frequency_cm-1": 235, "symmetry": "Au", "relative_intensity": null, "raman_active": false, "kinetic_energy": "O 81%"}, {"frequency_cm-1": 240, "symmetry": "B1u (∥ c)", "relative_intensity": 7, "raman_active": false, "kinetic_energy": "Ge 48%, O 35%"}, {"frequency_cm-1": 240, "symmetry": "B1g", "relative_intensity": null, "raman_active": true, "kinetic_energy": "O 73%, Ge 16%"}, {"frequency_cm-1": 245, "symmetry": "Ag", "relative_intensity": null, "raman_active": true, "kinetic_energy": "O 55%, Ge 23%"}, {"frequency_cm-1": 247, "symmetry": "B2u (∥ b)", "relative_intensity": 8, "raman_active": false, "kinetic_energy": "O 64%, Ge 19%, B 15%"}, {"frequency_cm-1": 247, "symmetry": "B1u (∥ c)", "relative_intensity": 0, "raman_active": false, "kinetic_energy": "O 46%, Ge 35%, Sm 16%"}, {"frequency_cm-1": 254, "symmetry": "B3g", "relative_intensity": null, "raman_active": true, "kinetic_energy": "O 63%, Ge 15%"}, {"frequency_cm-1": 273, "symmetry": "B3g", "relative_intensity": null, "raman_active": true, "kinetic_energy": "O 71%, Ge 15%"}, {"frequency_cm-1": 284, "symmetry": "B2u (∥ b)", "relative_intensity": 4, "raman_active": false, "kinetic_energy": "O 78%"}, {"frequency_cm-1": 284, "symmetry": "Ag", "relative_intensity": null, "raman_active": true, "kinetic_energy": "O 76%, Ge 22%"}, {"frequency_cm-1": 286, "symmetry": "B3u (∥ a)", "relative_intensity": 0, "raman_active": false, "kinetic_energy": "O 51%, Ge 40%"}, {"frequency_cm-1": 301, "symmetry": "B2u (∥ b)", "relative_intensity": 10, "raman_active": false, "kinetic_energy": "O 86%"}, {"frequency_cm-1": 302, "symmetry": "Au", "relative_intensity": null, "raman_active": false, "kinetic_energy": "O 75%"}, {"frequency_cm-1": 309, "symmetry": "Au", "relative_intensity": null, "raman_active": false, "kinetic_energy": "O 85%"}, {"frequency_cm-1": 310, "symmetry": "B1g", "relative_intensity": null, "raman_active": true, "kinetic_energy": "O 62%, Ge 34%"}, {"frequency_cm-1": 313, "symmetry": "B2g", "relative_intensity": null, "raman_active": true, "kinetic_energy": "O 85%"}, {"frequency_cm-1": 320, "symmetry": "B2g", "relative_intensity": null, "raman_active": true, "kinetic_energy": "O 92%"}, {"frequency_cm-1": 323, "symmetry": "B3u (∥ a)", "relative_intensity": 5, "raman_active": false, "kinetic_energy": "O 92%"}, {"frequency_cm-1": 324, "symmetry": "B1u (∥ c)", "relative_intensity": 6, "raman_active": false, "kinetic_energy": "O 83%"}, {"frequency_cm-1": 325, "symmetry": "Ag", "relative_intensity": null, "raman_active": true, "kinetic_energy": "O 95%"}, {"frequency_cm-1": 326, "symmetry": "B1g", "relative_intensity": null, "raman_active": true, "kinetic_energy": "O 71%, Ge 20%"}, {"frequency_cm-1": 336, "symmetry": "Au", "relative_intensity": null, "raman_active": false, "kinetic_energy": "O 91%"}, {"frequency_cm-1": 339, "symmetry": "B3u (∥ a)", "relative_intensity": 36, "raman_active": false, "kinetic_energy": "O 66%, Ge 28%"}, {"frequency_cm-1": 351, "symmetry": "B3g", "relative_intensity": null, "raman_active": true, "kinetic_energy": "O 66%, Ge 22%"}, {"frequency_cm-1": 352, "symmetry": "B1g", "relative_intensity": null, "raman_active": true, "kinetic_energy": "O 85%"}, {"frequency_cm-1": 360, "symmetry": "B2g", "relative_intensity": null, "raman_active": true, "kinetic_energy": "O 73%, B 17%"}, {"frequency_cm-1": 391, "symmetry": "Ag", "relative_intensity": null, "raman_active": true, "kinetic_energy": "O 97%"}, {"frequency_cm-1": 404, "symmetry": "B2g", "relative_intensity": null, "raman_active": true, "kinetic_energy": "O 95%"}, {"frequency_cm-1": 406, "symmetry": "B2u (∥ b)", "relative_intensity": 6, "raman_active": false, "kinetic_energy": "O 96%"}, {"frequency_cm-1": 412, "symmetry": "B3g", "relative_intensity": null, "raman_active": true, "kinetic_energy": "O 93%"}, {"frequency_cm-1": 412, "symmetry": "B1u (∥ c)", "relative_intensity": 0, "raman_active": false, "kinetic_energy": "O 93%"}, {"frequency_cm-1": 414, "symmetry": "Ag", "relative_intensity": null, "raman_active": true, "kinetic_energy": "O 96%"}, {"frequency_cm-1": 420, "symmetry": "Au", "relative_intensity": null, "raman_active": false, "kinetic_energy": "O 95%"}, {"frequency_cm-1": 427, "symmetry": "B1g", "relative_intensity": null, "raman_active": true, "kinetic_energy": "O 90%"}, {"frequency_cm-1": 428, "symmetry": "B3g", "relative_intensity": null, "raman_active": true, "kinetic_energy": "O 93%"}, {"frequency_cm-1": 433, "symmetry": "B3g", "relative_intensity": null, "raman_active": true, "kinetic_energy": "O 94%"}, {"frequency_cm-1": 437, "symmetry": "B1u (∥ c)", "relative_intensity": 2, "raman_active": false, "kinetic_energy": "O 93%"}, {"frequency_cm-1": 440, "symmetry": "B2u (∥ b)", "relative_intensity": 0, "raman_active": false, "kinetic_energy": "O 91%"}, {"frequency_cm-1": 452, "symmetry": "Ag", "relative_intensity": null, "raman_active": true, "kinetic_energy": "O 92%"}, {"frequency_cm-1": 456, "symmetry": "B3u (∥ a)", "relative_intensity": 31, "raman_active": false, "kinetic_energy": "O 89%"}, {"frequency_cm-1": 457, "symmetry": "B2u (∥ b)", "relative_intensity": 0, "raman_active": false, "kinetic_energy": "O 92%"}, {"frequency_cm-1": 462, "symmetry": "B1g", "relative_intensity": null, "raman_active": true, "kinetic_energy": "O 88%"}, {"frequency_cm-1": 469, "symmetry": "Au", "relative_intensity": null, "raman_active": false, "kinetic_energy": "O 88%"}, {"frequency_cm-1": 473, "symmetry": "B2g", "relative_intensity": null, "raman_active": true, "kinetic_energy": "O 92%"}, {"frequency_cm-1": 473, "symmetry": "B3u (∥ a)", "relative_intensity": 0, "raman_active": false, "kinetic_energy": "O 90%"}, {"frequency_cm-1": 493, "symmetry": "B1g", "relative_intensity": null, "raman_active": true, "kinetic_energy": "O 83%, B 16%"}, {"frequency_cm-1": 495, "symmetry": "B2g", "relative_intensity": null, "raman_active": true, "kinetic_energy": "O 83%"}, {"frequency_cm-1": 496, "symmetry": "B3u (∥ a)", "relative_intensity": 12, "raman_active": false, "kinetic_energy": "O 86%"}, {"frequency_cm-1": 499, "symmetry": "Au", "relative_intensity": null, "raman_active": false, "kinetic_energy": "O 83%, B 17%"}, {"frequency_cm-1": 519, "symmetry": "B1u (∥ c)", "relative_intensity": 0, "raman_active": false, "kinetic_energy": "O 91%"}, {"frequency_cm-1": 536, "symmetry": "Ag", "relative_intensity": null, "raman_active": true, "kinetic_energy": "O 88%"}, {"frequency_cm-1": 543, "symmetry": "B2u (∥ b)", "relative_intensity": 0, "raman_active": false, "kinetic_energy": "O 88%"}, {"frequency_cm-1": 551, "symmetry": "B3g", "relative_intensity": null, "raman_active": true, "kinetic_energy": "O 85%"}, {"frequency_cm-1": 557, "symmetry": "B1u (∥ c)", "relative_intensity": 3, "raman_active": false, "kinetic_energy": "O 89%"}, {"frequency_cm-1": 596, "symmetry": "B2g", "relative_intensity": null, "raman_active": true, "kinetic_energy": "O 95%"}, {"frequency_cm-1": 598, "symmetry": "B3u (∥ a)", "relative_intensity": 0, "raman_active": false, "kinetic_energy": "O 94%"}, {"frequency_cm-1": 598, "symmetry": "B1g", "relative_intensity": null, "raman_active": true, "kinetic_energy": "O 94%"}, {"frequency_cm-1": 599, "symmetry": "Au", "relative_intensity": null, "raman_active": false, "kinetic_energy": "O 96%"}, {"frequency_cm-1": 649, "symmetry": "Au", "relative_intensity": null, "raman_active": false, "kinetic_energy": "O 93%"}, {"frequency_cm-1": 650, "symmetry": "B2g", "relative_intensity": null, "raman_active": true, "kinetic_energy": "O 90%"}, {"frequency_cm-1": 653, "symmetry": "B3u (∥ a)", "relative_intensity": 2, "raman_active": false, "kinetic_energy": "O 90%"}, {"frequency_cm-1": 655, "symmetry": "B1g", "relative_intensity": null, "raman_active": true, "kinetic_energy": "O 94%"}, {"frequency_cm-1": 663, "symmetry": "B3g", "relative_intensity": null, "raman_active": true, "kinetic_energy": "O 92%"}, {"frequency_cm-1": 670, "symmetry": "B2u (∥ b)", "relative_intensity": 0, "raman_active": false, "kinetic_energy": "O 92%"}, {"frequency_cm-1": 673, "symmetry": "Ag", "relative_intensity": null, "raman_active": true, "kinetic_energy": "O 90%"}, {"frequency_cm-1": 674, "symmetry": "B1u (∥ c)", "relative_intensity": 3, "raman_active": false, "kinetic_energy": "O 88%"}, {"frequency_cm-1": 728, "symmetry": "B2u (∥ b)", "relative_intensity": 24, "raman_active": false, "kinetic_energy": "O 89%"}, {"frequency_cm-1": 728, "symmetry": "B3g", "relative_intensity": null, "raman_active": true, "kinetic_energy": "O 92%"}, {"frequency_cm-1": 732, "symmetry": "Ag", "relative_intensity": null, "raman_active": true, "kinetic_energy": "O 88%"}, {"frequency_cm-1": 746, "symmetry": "B1u (∥ c)", "relative_intensity": 10, "raman_active": false, "kinetic_energy": "O 89%"}, {"frequency_cm-1": 748, "symmetry": "B3u (∥ a)", "relative_intensity": 45, "raman_active": false, "kinetic_energy": "O 85%"}, {"frequency_cm-1": 749, "symmetry": "B1g", "relative_intensity": null, "raman_active": true, "kinetic_energy": "O 89%"}, {"frequency_cm-1": 757, "symmetry": "B2u (∥ b)", "relative_intensity": 0, "raman_active": false, "kinetic_energy": "O 73%, B 27%"}, {"frequency_cm-1": 757, "symmetry": "Au", "relative_intensity": null, "raman_active": false, "kinetic_energy": "O 90%"}, {"frequency_cm-1": 764, "symmetry": "Ag", "relative_intensity": null, "raman_active": true, "kinetic_energy": "O 76%, B 23%"}, {"frequency_cm-1": 765, "symmetry": "B2g", "relative_intensity": null, "raman_active": true, "kinetic_energy": "O 94%"}, {"frequency_cm-1": 766, "symmetry": "B3u (∥ a)", "relative_intensity": 1, "raman_active": false, "kinetic_energy": "O 84%, Ge 16%"}, {"frequency_cm-1": 767, "symmetry": "B1u (∥ c)", "relative_intensity": 27, "raman_active": false, "kinetic_energy": "O 81%, Ge 16%"}, {"frequency_cm-1": 769, "symmetry": "B3g", "relative_intensity": null, "raman_active": true, "kinetic_energy": "O 68%, B 26%"}, {"frequency_cm-1": 775, "symmetry": "B1u (∥ c)", "relative_intensity": 1, "raman_active": false, "kinetic_energy": "O 65%, B 28%"}, {"frequency_cm-1": 777, "symmetry": "Au", "relative_intensity": null, "raman_active": false, "kinetic_energy": "O 83%, B 16%"}, {"frequency_cm-1": 796, "symmetry": "B2u (∥ b)", "relative_intensity": 0, "raman_active": false, "kinetic_energy": "O 82%"}, {"frequency_cm-1": 808, "symmetry": "Ag", "relative_intensity": null, "raman_active": true, "kinetic_energy": "B 56%, O 43%", "motion": "stretches B–O"}, {"frequency_cm-1": 811, "symmetry": "B1u (∥ c)", "relative_intensity": 0, "raman_active": false, "kinetic_energy": "B 57%, O 42%", "motion": "stretches B–O"}, {"frequency_cm-1": 811, "symmetry": "B3g", "relative_intensity": null, "raman_active": true, "kinetic_energy": "B 59%, O 41%", "motion": "stretches B–O"}, {"frequency_cm-1": 812, "symmetry": "B2u (∥ b)", "relative_intensity": 100, "raman_active": false, "kinetic_energy": "B 52%, O 46%", "motion": "stretches B–O"}, {"frequency_cm-1": 824, "symmetry": "Ag", "relative_intensity": null, "raman_active": true, "kinetic_energy": "O 85%"}, {"frequency_cm-1": 824, "symmetry": "B1g", "relative_intensity": null, "raman_active": true, "kinetic_energy": "O 51%, B 48%", "motion": "stretches B–O"}, {"frequency_cm-1": 827, "symmetry": "B2g", "relative_intensity": null, "raman_active": true, "kinetic_energy": "O 91%"}, {"frequency_cm-1": 834, "symmetry": "B3u (∥ a)", "relative_intensity": 29, "raman_active": false, "kinetic_energy": "O 61%, B 38%"}, {"frequency_cm-1": 838, "symmetry": "B3g", "relative_intensity": null, "raman_active": true, "kinetic_energy": "O 80%, Ge 16%"}, {"frequency_cm-1": 841, "symmetry": "B1g", "relative_intensity": null, "raman_active": true, "kinetic_energy": "O 83%, Ge 16%"}, {"frequency_cm-1": 871, "symmetry": "Au", "relative_intensity": null, "raman_active": false, "kinetic_energy": "O 85%"}, {"frequency_cm-1": 877, "symmetry": "B2g", "relative_intensity": null, "raman_active": true, "kinetic_energy": "O 93%"}, {"frequency_cm-1": 893, "symmetry": "B3g", "relative_intensity": null, "raman_active": true, "kinetic_energy": "B 69%, O 30%", "motion": "stretches B–O"}, {"frequency_cm-1": 916, "symmetry": "B1u (∥ c)", "relative_intensity": 10, "raman_active": false, "kinetic_energy": "B 67%, O 32%", "motion": "stretches B–O"}, {"frequency_cm-1": 920, "symmetry": "B1g", "relative_intensity": null, "raman_active": true, "kinetic_energy": "O 61%, B 38%", "motion": "stretches B–O"}, {"frequency_cm-1": 927, "symmetry": "Au", "relative_intensity": null, "raman_active": false, "kinetic_energy": "B 61%, O 39%", "motion": "stretches B–O"}, {"frequency_cm-1": 927, "symmetry": "B3u (∥ a)", "relative_intensity": 11, "raman_active": false, "kinetic_energy": "O 54%, B 44%", "motion": "stretches B–O"}, {"frequency_cm-1": 933, "symmetry": "B2u (∥ b)", "relative_intensity": 8, "raman_active": false, "kinetic_energy": "B 63%, O 37%", "motion": "stretches B–O"}, {"frequency_cm-1": 936, "symmetry": "Ag", "relative_intensity": null, "raman_active": true, "kinetic_energy": "B 62%, O 38%", "motion": "stretches B–O"}, {"frequency_cm-1": 940, "symmetry": "B2g", "relative_intensity": null, "raman_active": true, "kinetic_energy": "B 80%, O 19%", "motion": "stretches B–O"}, {"frequency_cm-1": 954, "symmetry": "B3u (∥ a)", "relative_intensity": 8, "raman_active": false, "kinetic_energy": "B 72%, O 28%", "motion": "stretches B–O"}, {"frequency_cm-1": 967, "symmetry": "B1g", "relative_intensity": null, "raman_active": true, "kinetic_energy": "B 83%, O 17%", "motion": "stretches B–O"}, {"frequency_cm-1": 970, "symmetry": "Au", "relative_intensity": null, "raman_active": false, "kinetic_energy": "B 83%, O 17%", "motion": "stretches B–O"}, {"frequency_cm-1": 972, "symmetry": "B2g", "relative_intensity": null, "raman_active": true, "kinetic_energy": "B 78%, O 21%", "motion": "stretches B–O"}, {"frequency_cm-1": 981, "symmetry": "B3u (∥ a)", "relative_intensity": 15, "raman_active": false, "kinetic_energy": "B 81%, O 19%", "motion": "stretches B–O"}, {"frequency_cm-1": 990, "symmetry": "B1g", "relative_intensity": null, "raman_active": true, "kinetic_energy": "B 70%, O 29%", "motion": "stretches B–O"}, {"frequency_cm-1": 1006, "symmetry": "Au", "relative_intensity": null, "raman_active": false, "kinetic_energy": "B 67%, O 32%", "motion": "stretches B–O"}, {"frequency_cm-1": 1029, "symmetry": "B2g", "relative_intensity": null, "raman_active": true, "kinetic_energy": "B 66%, O 34%", "motion": "stretches B–O"}, {"frequency_cm-1": 1044, "symmetry": "B1u (∥ c)", "relative_intensity": 96, "raman_active": false, "kinetic_energy": "B 76%, O 23%", "motion": "stretches B–O"}, {"frequency_cm-1": 1046, "symmetry": "Ag", "relative_intensity": null, "raman_active": true, "kinetic_energy": "B 77%, O 23%", "motion": "stretches B–O"}, {"frequency_cm-1": 1146, "symmetry": "B2u (∥ b)", "relative_intensity": 0, "raman_active": false, "kinetic_energy": "B 72%, O 28%", "motion": "stretches B–O"}, {"frequency_cm-1": 1153, "symmetry": "B3g", "relative_intensity": null, "raman_active": true, "kinetic_energy": "B 71%, O 29%", "motion": "stretches B–O"}]}, "structure": {"cell": {"a": 13.606, "b": 4.442, "c": 9.38}, "sites": [["Sm", "8d", 0.1404, 0.0422, 0.0259], ["Ge", "4c", 0, 0.5745, 0.25], ["B", "8d", 0.2002, 0.4682, 0.2964], ["O", "8d", 0.0045, 0.205, 0.9012], ["O", "8d", 0.1065, 0.3447, 0.2332], ["O", "8d", 0.1922, 0.4618, 0.4489], ["O", "8d", 0.2171, 0.2211, 0.7406]], "relaxed_in": "r²SCAN", "starting_structure": "a measured one from the Crystallography Open Database"}, "ground_state": {"method": "r²SCAN", "program": "our DFT code", "energy_above_hull_meV_per_atom": 0, "magnetic_order_without_4f_moments": "none"}, "notes_on_the_results": {"notes": ["The second strongest line, at 1044 cm⁻¹, is 96% as strong as the strongest, so a small error could make them change places.", "The Born charges, as means over directions and each element's atoms, are 3.96 for Sm, 3.43 for Ge, 2.43 for B and −2.03 for O. A line's dipole needn't follow from the mean Born charges, since their principal values run from −2.64 to −1.23 for O."]}, "run_times": {"this_property": ["Our DFT code, r²SCAN DFPT Γ-point phonons, permittivity and Born charges with their ground state (52 atoms, 16 k-points, 64-point k-mesh for the field's response in a reduced basis): 31 min on 16 vCPUs (Intel Xeon)."]}}